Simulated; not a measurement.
{"formula": "Y2Co3Al14", "space_group": "P6_3/mmc", "property": "electric field gradients and quadrupole couplings", "method": {"name": "r²SCAN", "program": "dft", "known_error": "In our tests on 74 crystals, 83 quadrupole couplings of various elements lay typically 10% from the measured ones, and within 25% four times in five, though small ones can be far off."}, "notes": ["The gradients are for atoms at rest. Vzz is the tensor's principal value of largest size. A coupling is the size of eQVzz/h, for the isotope's tabulated quadrupole moment Q (Stone, IAEA, INDC(NDS)-0833, 2021). A site's number counts its element's sites in the structure's order."], "caution": "Some of these results are doubtful; see the notes after them.", "values": {"sites": {"Y1": {"Vzz_1e21_V_per_m2": 4.84, "asymmetry": 0.0}, "Y2": {"Vzz_1e21_V_per_m2": -1.83, "asymmetry": 0.0}, "Co": {"Vzz_1e21_V_per_m2": 1.13, "asymmetry": 0.43, "isotope": "59Co", "quadrupole_coupling_size_MHz": 11.5, "highest_NQR_line_MHz": 2.42}, "Al1": {"Vzz_1e21_V_per_m2": -0.72, "asymmetry": 0.0, "Vzz_axis": "along c (towards a neighbouring Al)", "isotope": "27Al", "quadrupole_coupling_size_MHz": 2.56, "highest_NQR_line_MHz": 0.768}, "Al2": {"Vzz_1e21_V_per_m2": 2.14, "asymmetry": 0.01, "Vzz_axis": "at right angles to c", "isotope": "27Al", "quadrupole_coupling_size_MHz": 7.59, "highest_NQR_line_MHz": 2.28}, "Al3": {"Vzz_1e21_V_per_m2": 2.08, "asymmetry": 0.61, "Vzz_axis": "at 88° to its shortest bond (to Co)", "isotope": "27Al", "quadrupole_coupling_size_MHz": 7.36, "highest_NQR_line_MHz": 2.08}}}, "structure": {"cell": {"a": 8.847, "c": 8.708}, "sites": [["Y", "2b", 0, 0, 0.25], ["Y", "2c", "1/3", "2/3", 0.25], ["Co", "6g", 0.5, 0, 0], ["Al", "4f", "1/3", "2/3", 0.5967], ["Al", "12j", 0.3736, 0.0347, 0.25], ["Al", "12k", 0.1716, 0.3432, 0.0214]], "relaxed_in": "r²SCAN", "starting_structure": "a calculated one from the Alexandria database"}, "ground_state": {"method": "r²SCAN", "program": "dft", "energy_above_hull_meV_per_atom": 0, "magnetic_order": "none"}, "notes_on_the_results": {"notes": ["By Löwdin's projections, Al1's p orbital along the axis of Vzz holds 0.78 electrons, and the two across it 0.74 each on average; Al2's p orbital along the axis of Vzz holds 0.69 electrons, and the two across it 0.79 each on average; Al3's p orbital along the axis of Vzz holds 0.68 electrons, and the two across it 0.81 each on average. These counts move charge from anions to cations, so they compare only between sites with like neighbours, and to about 0.03 electron. In our tests an imbalance of under 0.2 electron followed the gradient poorly.", "At Y1, Y2 and Co, a coarser mesh of k-points may change the gradient by up to a quarter, or by 0.04 × 10²¹ V/m² where it is small."]}, "run_times": {"this_property": ["r²SCAN single point with electric field gradients, 2 runs (38 atoms): 10 s (5×5×5 k-mesh) and 15 s (6×6×6 k-mesh) on 16 vCPUs (AMD EPYC).", "r²SCAN single point (38 atoms, 6×6×6 k-mesh): 26 s on 16 vCPUs (AMD EPYC).", "Together these used 14 vCPU-minutes."]}}